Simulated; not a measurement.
{"material": "amorphous TiO₂", "defect": "Sc in place of Ti", "method": "These results are calculated by density functional theory, in the hybrid HSE06 unless a key names another functional. The film is modelled by 6 periodic cells, with no surface, which were chosen from 8 for a low energy and a wide gap. First the learned potential PET-MAD-S 1.6 quenched them from the melt at about 50 K/ps, with springs to keep hot anions from pairing. r²SCAN then aged each by keeping whichever of over 100 local disturbances lowered it, and r²SCAN+rVV10 relaxed it to zero stress. Plain r²SCAN then relaxed its atoms once more. Each site is a random Ti atom of a cell. The film only relaxes about the defect, and isn't melted or annealed with it, so an impurity that was there during growth may be bonded otherwise. Our plane-wave PAW DFT code relaxed each charge at fixed volume and spin, first in r²SCAN (500 eV) from distorted starts and from the neighbouring charges' structures, and then in HSE06 (450 eV) from the best of those, at Γ. Spin–orbit coupling and zero-point motion are left out. Charged cells have Kumagai and Oba's correction, and vertical levels that of Gake et al., both in our own code, with the film's dielectric constants from perturbation theory in r²SCAN, at Γ in one to three of its cells.", "known_error": "In our tests, mostly on vacancies, H and main-group guests in oxides and nitrides, a site's thermodynamic level in HSE06 moved by 0.05 eV in VASP at the same structures (root mean square), by 0.2 in a cell four times as large, and by 0.2 with 60% more starts, which moved a mean of six sites by 0.1. Most hardly moved, and a few by 1 eV or more. Those starts moved HSE06's vertical levels by 0.4 eV, and formation energies in both HSE06 and r²SCAN by 0.2, apart from two sites in Si₃N₄. Where we compared them, HSE06's gaps of such cells lay from about 1.5 eV under measured ones (SiO₂ and AlN) to about 1 over (Nb₂O₅), so whether a level near an edge is in a real film's gap isn't settled.", "check_against_measurements": "In HSE06, eleven vertical levels in amorphous oxides were 0.9 eV from measured absorption, photoemission and detrapping energies (root mean square), which misses our bar of 0.6, though an absorption also has the attraction that these leave out. The error in a change was 1.2 eV, against 2.1 for predicting none. HSE06's thermodynamic levels in two silicate glasses failed against redox potentials in melts: under 80% of pairs were in order, and changes were worse than predicting none. A melt compensates each charge and these cells don't, and the errors follow the defect's charge, by about 1 eV for each unit.", "definitions": "A level is the Fermi level at which two relaxed charges are equal in energy, whatever barrier lies between them. A vertical level keeps the atoms of its first charge, and has no attraction between electron and hole. Each method's edges are its own highest filled and lowest empty levels of the same cell with nothing added. They can be tail states, and they and the film's own traps can lie on the miscoordinated atoms that a fast quench leaves. U is the level at which a charge gains an electron less that at which it loses one. It is given only at sites where every carrier is on or beside the defect, and the spin on the Sc changes in both steps with no bond between anions made or broken, so its mean needn't be the difference of the mean levels. A carrier counts as spread if under about half of it lies in a sphere of 15 atoms' volume. So small a cell can't hold a shallow, hydrogen-like state. A state with no unpaired electron is spin-restricted. Each method has its own state of each charge, which is the lowest that it found, except that one with a spread carrier has to be 0.7 eV lower to count, and one with a carrier trapped elsewhere 0.5 eV. Charges that weren't tried can be lower, as the film itself can trap further carriers. A bond is any contact within 0.45 Å of the covalent radii's sum that no third atom bridges at over 80°. Formation energies have the Fermi level at the method's own valence edge, and exchange atoms with hcp Sc and ω-Ti. They leave out what the glass itself gained, where undoing the defect shows a gain. If the Sc held all the change, its formal valence would be the charge plus 4. An atom's spin or share is that in its Voronoi cell.", "charges_tried": ["0", "−1"], "site": "1 of 6", "place_angstrom": [7.0, 3.58, 0.18], "bonds_of_the_Ti_that_was_there_in_r2scan": "O at 1.80, O at 1.87, O at 1.92, O at 1.97, O at 2.02, O at 2.12 Å", "the_host_cells_atoms_by_number_of_bonds_in_r2scan": {"O": {"2": 14, "3": 55, "4": 3}, "Ti": {"4": 1, "5": 11, "6": 22, "7": 2}}, "structure_before_relaxing_made_from_the_r2scan_host": {"lattice_angstrom": [[10.664, 0.099, 0.021], [0.099, 10.546, 0.112], [0.021, 0.118, 11.075]], "positions_angstrom": {"O1": [8.8, 3.4, 10.56], "O2": [9.72, 7.33, 10.16], "O3": [4.75, 6.49, 8.78], "O4": [3.1, 1.81, 10.62], "O5": [5.94, 9.86, 2.09], "O6": [5.13, 2.06, 8.07], "O7": [6.82, 10.5, 8.27], "O8": [3.29, 4.92, 2.75], "O9": [7.16, 10.32, 5.16], "O10": [10.29, 5.09, 1.02], "O11": [1.79, 2.48, 8.04], "O12": [2.86, 7.14, 7.31], "O13": [4.77, 0.85, 5.67], "O14": [10.26, 10.37, 5.11], "O15": [7.7, 7.9, 4.35], "O16": [4.46, 7.49, 2.28], "O17": [3.17, 9.18, 0.49], "O18": [6.52, 1.99, 11.0], "O19": [8.03, 10.03, 11.21], "O20": [10.56, 7.24, 7.83], "O21": [1.97, 7.42, 9.89], "O22": [2.68, 9.36, 2.98], "O23": [3.44, 0.05, 8.22], "O24": [3.84, 6.53, 4.94], "O25": [1.55, 10.35, 9.68], "O26": [4.18, 1.03, 3.21], "O27": [5.15, 9.0, 4.48], "O28": [8.65, 10.0, 3.05], "O29": [1.54, 6.83, 1.8], "O30": [9.84, 3.79, 7.91], "O31": [1.67, 1.27, 3.7], "O32": [7.6, 3.96, 4.65], "O33": [9.68, 2.14, 3.57], "O34": [9.09, 7.87, 1.73], "O35": [2.23, 4.7, 11.14], "O36": [9.08, 6.11, 3.54], "O37": [8.79, 5.57, 6.03], "O38": [9.51, 9.46, 8.94], "O39": [1.17, 9.17, 7.6], "O40": [0.3, 9.16, 2.86], "O41": [4.83, 3.27, 4.34], "O42": [8.1, 3.45, 1.87], "O43": [4.47, 4.78, 6.66], "O44": [0.3, 9.07, 0.34], "O45": [8.47, 1.62, 6.17], "O46": [6.2, 7.94, 11.08], "O47": [2.41, 3.32, 5.16], "O48": [3.74, 4.14, 9.2], "O49": [6.92, 1.63, 3.42], "O50": [5.19, 10.28, 10.47], "O51": [0.47, 2.68, 10.43], "O52": [5.61, 3.86, 1.54], "O53": [7.49, 5.64, 0.33], "O54": [6.21, 4.44, 9.73], "O55": [10.56, 7.53, 4.98], "O56": [2.18, 8.62, 5.2], "O57": [6.32, 6.72, 5.97], "O58": [9.71, 1.13, 1.04], "O59": [5.24, 8.75, 7.02], "O60": [1.5, 4.92, 8.7], "O61": [6.12, 5.5, 3.34], "O62": [4.41, 6.05, 11.19], "O63": [0.78, 4.79, 3.56], "O64": [0.85, 3.05, 1.94], "O65": [8.29, 8.88, 6.92], "O66": [8.31, 1.38, 9.09], "O67": [10.45, 3.67, 5.52], "O68": [1.2, 5.61, 6.14], "O69": [10.38, 1.09, 7.86], "O70": [7.39, 6.85, 8.74], "O71": [2.15, 0.57, 5.9], "O72": [7.06, 3.81, 7.34], "Ti73": [9.82, 2.92, 1.1], "Ti74": [3.1, 5.91, 9.79], "Ti75": [6.64, 3.42, 3.13], "Ti76": [5.33, 3.8, 8.12], "Ti77": [3.32, 10.65, 10.24], "Ti78": [4.73, 5.55, 1.94], "Ti79": [8.93, 7.76, 8.34], "Ti80": [7.44, 5.97, 4.61], "Ti81": [0.98, 4.05, 7.27], "Ti82": [3.41, 1.68, 4.71], "Ti83": [3.72, 8.1, 3.95], "Ti84": [9.38, 8.11, 3.58], "Ti85": [5.81, 10.7, 3.7], "Ti86": [1.64, 8.59, 1.57], "Ti87": [0.62, 2.85, 3.87], "Ti88": [0.65, 8.61, 9.5], "Ti89": [4.6, 6.89, 6.95], "Ti90": [1.29, 10.05, 4.34], "Ti91": [9.83, 2.5, 9.2], "Ti92": [6.24, 6.41, 10.04], "Ti93": [1.54, 0.41, 7.6], "Ti94": [1.39, 4.95, 1.73], "Ti95": [1.28, 7.54, 6.52], "Ti96": [9.12, 6.42, 0.58], "Ti97": [3.77, 4.58, 4.9], "Ti98": [5.05, 0.29, 7.38], "Ti99": [10.35, 5.62, 4.93], "Ti100": [9.4, 9.91, 1.3], "Ti101": [5.06, 8.83, 0.93], "Ti102": [8.68, 0.77, 4.37], "Ti103": [2.23, 3.2, 9.84], "Ti104": [8.46, 3.6, 6.33], "Ti105": [6.75, 8.65, 5.86], "Ti106": [6.84, 0.49, 10.09], "Ti107": [8.76, 10.77, 7.73], "Sc108": [7.0, 3.58, 0.18]}}, "gap_in_hse06_ev": 4.27, "gap_in_r2scan_ev": 3.01, "levels": [{"charges": "0/−1", "above_valence_edge_in_hse06_ev": 1.23, "below_conduction_edge_in_hse06_ev": 3.04, "above_valence_edge_in_r2scan_ev": 0.58, "notes_on_hse06": ["Here a carrier lies mainly on the film's atoms beyond the defect's first neighbours at charge 0, in a trap that the film has anyway or that the defect made."]}], "states_in_hse06": [{"charge": "0", "unpaired_electrons": 1, "carriers": "some trapped elsewhere in the film", "lowest_of_the_charges_tried_at_fermi_levels": "below 1.23 eV", "formation_energy_in_r2scan_ev": 1.57, "bonds_of_the_added_Sc": "O at 1.96, O at 2.01, O at 2.04, O at 2.09, O at 2.14, O at 2.14 Å", "atoms_with_most_spin": [{"atom": "O60", "spin": 0.59, "from_the_added_atom_angstrom": 5.9, "bonds": "Ti at 2.04, Ti at 2.12, Ti at 2.13 Å"}, {"atom": "O48", "spin": 0.42, "from_the_added_atom_angstrom": 3.9, "bonds": "Ti at 1.94, Ti at 1.97, Ti at 2.07 Å"}], "other_minima": [{"uncorrected_energy_over_this_in_hse06_ev": 0.57, "unpaired_electrons": 1, "carriers": "on or beside the defect"}], "unpaired_electrons_tried_in_either_method": [1], "starts": {"HSE06": 3, "r²SCAN": 9}, "largest_force_ev_per_angstrom": 0.034, "relaxed_positions_of_atoms_that_moved_over_0.15_angstrom": {"O3": [4.65, 6.66, 8.84], "O6": [5.03, 2.13, 7.95], "O18": [6.43, 1.89, 10.87], "O30": [9.96, 3.76, 7.83], "O41": [4.72, 3.3, 4.45], "O47": [2.41, 3.37, 5.47], "O54": [6.08, 4.57, 9.58], "O60": [1.74, 4.86, 8.65], "Ti81": [1.07, 3.86, 7.01]}}, {"charge": "−1", "unpaired_electrons": 0, "lowest_of_the_charges_tried_at_fermi_levels": "above 1.23 eV", "formation_energy_in_r2scan_ev": 2.15, "correction_included_in_hse06_ev": 0.02, "bonds_of_the_added_Sc": "O at 1.96, O at 2.00, O at 2.03, O at 2.08, O at 2.14, O at 2.15 Å", "unpaired_electrons_tried_in_either_method": [0], "starts": {"HSE06": 1, "r²SCAN": 7}, "largest_force_ev_per_angstrom": 0.023, "relaxed_positions_of_atoms_that_moved_over_0.15_angstrom": {"O6": [5.01, 2.14, 7.96], "O18": [6.42, 1.9, 10.87], "O54": [6.18, 4.58, 9.57], "O70": [7.36, 6.99, 8.75]}}]}